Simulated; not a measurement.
{"formula": "KHf(CO3)(PO4)", "space_group": "P2_1", "property": "spin–orbit splittings at the band edges", "method": {"name": "r²SCAN with spin–orbit coupling", "program": "dft", "known_error": "In our tests on 11 semiconductors with no atom heavier than tellurium, r²SCAN's split-off energies were typically 5% under the measured ones (in Carrier and Wei, arXiv:cond-mat/0403409), while its gaps are usually too narrow, and its spin splittings have had only one test against measurement (Sakano et al., arXiv:1205.3005)."}, "notes": ["The bands, and so the gap, were made self-consistent with spin–orbit coupling, with no atom moved.", "Coordinates of k are in the reciprocal axes of the conventional cell.", "The remaining notes are on the crystal's structure and ground state.", "The gap in r²SCAN is typically 20 to 30% too narrow, by our tests."], "caution": "The crystal's structure or ground state is in some doubt; see the notes after the results.", "values": {"r²SCAN_gap_without_the_coupling_eV": 5.58, "r²SCAN_gap_with_the_coupling_eV": 5.5, "valence_top_at": "near k = (0, 0.17, 0.5)", "conduction_bottom_at": "near k = (0.5, 0.42, 0.46)", "valence_spin_splitting_meV": 1, "valence_spin_splitting_coefficient_α_eV_Å": "under 0.05", "conduction_spin_splitting_meV": 38, "conduction_spin_splitting_coefficient_α_eV_Å": 0.27}, "structure": {"cell": {"a": 5.351, "b": 6.595, "c": 9.588, "beta": 83.1}, "sites": [["K", "2a", 0.4253, 0, 0.1278], ["Hf", "2a", 0.2295, 0.1198, 0.6607], ["C", "2a", 0.024, 0.1308, 0.9167], ["P", "2a", 0.215, 0.6223, 0.566], ["O", "2a", 0.0439, 0.1196, 0.488], ["O", "2a", -0.1047, 0.1424, 0.8083], ["O", "2a", -0.0674, 0.1203, 0.0402], ["O", "2a", 0.2388, 0.8097, 0.6571], ["O", "2a", 0.2471, 0.4347, 0.6554], ["O", "2a", 0.4157, 0.626, 0.438], ["O", "2a", 0.2732, 0.1293, 0.8763]], "relaxed_in": "r²SCAN", "starting_structure": "a calculated one from the Materials Project"}, "ground_state": {"method": "r²SCAN", "program": "dft", "energy_above_hull_meV_per_atom": 35, "magnetic_order": "none"}, "notes_on_the_results": {"notes": ["Without the coupling, neither edge is a threefold level that lies clear of the other bands, so no split-off energy is given.", "Spins at the valence edge: the band's two branches lie 1.4 meV apart. The edge lies 0.159 Å⁻¹ from the zone-boundary point k = (0, 0, 0.5), where time reversal makes them meet, and under 1 meV higher than the band there. Near that point they have no splitting that is linear in k, or one with a coefficient under 0.05 eV Å.", "Spins at the conduction edge: the band's two branches lie 38 meV apart. The edge lies 0.084 Å⁻¹ from the zone-boundary point k = (0.5, 0.5, 0.5), where time reversal makes them meet, and 8.1 meV lower than the band there. Near that point they part by 2αk, with a linear coefficient α of 0.27 eV Å along [0 1 0] and next to nothing across it. The spins keep mostly to one axis, along [0 1 0]. Their component along it makes up 100% of their squared length, with each direction of k weighted by its splitting squared. Rashba's pattern makes up 0% of the spins' squared length, with the same weights.", "The remaining notes are on the crystal's structure and ground state.", "The crystal's relaxation moved far from the starting structure."]}, "run_times": {"this_property": ["r²SCAN+SOC single point with band energies (22 atoms, 30 k-points, with a search for the band edges over many further k-points): 61 s on 16 vCPUs (AMD EPYC)."]}}